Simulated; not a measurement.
{"formula": "Y4CoAl", "space_group": "C2/c", "property": "electric field gradients and quadrupole couplings", "method": {"name": "r²SCAN", "program": "dft", "known_error": "In our tests on 74 crystals, none a known magnet or with a U, 83 quadrupole couplings lay typically 10% from the measured ones, but small ones can be far off, and in four salts with nearly degenerate d orbitals Fe's Mössbauer splittings were mostly 1.6 to 3 times too large."}, "notes": ["The gradients are for atoms at rest. Vzz is the tensor's principal value of largest size. A coupling is the size of eQVzz/h, for the isotope's tabulated quadrupole moment Q (Stone, IAEA, INDC(NDS)-0833, 2021). A site's number counts its element's sites in the structure's order.", "The gradients are those of the magnetic state, whose order, uneven filling of the orbitals or slight distortion can give a site a gradient or an asymmetry that the structure's symmetry forbids. Where it makes a site's atoms differ, the largest is given. An NQR line leaves out the hyperfine field of that order, which would split it.", "The remaining notes are on the crystal's structure and ground state.", "r²SCAN puts the magnetic metals Cr, Fe and Co too low in energy beside many of their compounds, so one that has been made can seem unstable, most of all where that element is among its competing phases.", "r²SCAN can give a metal moments that are too large, or that the real one lacks, and can choose the wrong order."], "caution": "Some of these results are doubtful; see the notes after them.", "values": {"sites": {"Y1": {"Vzz_1e21_V_per_m2": 3.5, "asymmetry": 0.68}, "Y2": {"Vzz_1e21_V_per_m2": -3.9, "asymmetry": 0.73}, "Co": {"Vzz_1e21_V_per_m2": 1.46, "asymmetry": 0.8, "isotope": "59Co", "quadrupole_coupling_size_MHz": 14.9, "highest_NQR_line_MHz": 2.96}, "Al": {"Vzz_1e21_V_per_m2": 1.97, "asymmetry": 0.63, "Vzz_axis": "along c", "isotope": "27Al", "quadrupole_coupling_size_MHz": 6.99, "highest_NQR_line_MHz": 1.97}}}, "structure": {"cell": {"a": 8.524, "b": 12.68, "c": 6.144, "beta": 107.29}, "sites": [["Y", "8f", 0.1068, 0.1687, 0.0447], ["Y", "8f", 0.2128, 0.4226, 0.3995], ["Co", "4e", 0, 0.0015, 0.25], ["Al", "4e", 0, 0.6251, 0.25]], "relaxed_in": "r²SCAN", "starting_structure": "a calculated one from the Alexandria database"}, "ground_state": {"method": "r²SCAN", "program": "dft", "energy_above_hull_meV_per_atom": 69, "magnetic_order": "antiferromagnetic"}, "notes_on_the_results": {"notes": ["By Löwdin's projections, Al's p orbital along the axis of Vzz holds 0.85 electrons, and the two across it 0.92 each on average. These counts move charge from anions to cations, so they compare only between sites with like neighbours, and to about 0.03 electron. In our tests an imbalance of under 0.2 electron followed the gradient poorly.", "At Y1, Y2 and Co, a coarser mesh of k-points may change the gradient by up to a quarter, or by 0.04 × 10²¹ V/m² where it is small.", "Where the asymmetry is near 1, Vzz's sign and axis say little.", "The remaining notes are on the crystal's structure and ground state.", "Another structure of this formula, one from OQMD in space group F-43m, lies 53 meV per atom below the crystal."]}, "run_times": {"this_property": ["r²SCAN single point with electric field gradients, 2 runs (24 atoms, spin-polarised): 1.7 min (144 k-points) and 4.2 min (336 k-points) on 16 vCPUs (Intel Xeon).", "r²SCAN single point (24 atoms, 144 k-points, spin-polarised): 2.2 min on 16 vCPUs (Intel Xeon).", "Together these used 2.2 vCPU-hours."]}}